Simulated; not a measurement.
{"formula": "PdBe4Al", "space_group": "F-43m", "property": "relaxed structure and formation energy", "method": {"name": "r²SCAN", "program": "dft", "known_error": "On alloys and other crystals with few anions or none in our tests, it missed measured formation enthalpies by 0.05 eV per atom and volumes by 1.5% on average. Its competing phases and elements may have used any of our builds. Put on one zero, their energies agreed within 0.13 meV per atom in nine of ten, but about one magnetic run in fifty ended in another state."}, "notes": ["A learned potential took the relaxation's first steps, and DFT finished it. No distortion of lower symmetry was looked for, except any that an order of spins or orbitals brings, so the crystal may be unstable against one.", "The hull is built from a list of measured and predicted phases of these elements, in the same method. Most of those were relaxed by a learned potential and then loosely by DFT, which in a few left the potential's cell as it was.", "In our tests the cohesive energies of 22 transition metals missed by 0.4 eV per atom on average, and a compound carries its elements' errors in proportion.", "The states at the Fermi level are averaged over about 0.1 eV.", "The formation energy is relative to fcc Pd (ferromagnetic in r²SCAN, unlike the real metal; the moments lower that metal by about 10 meV per Pd atom), hcp Be and fcc Al.", "Our list of phases has no other structure of this formula, so none was compared."], "structure": {"cell": {"a": 6.188}, "sites": [["Pd", "4a", 0, 0, 0], ["Be", "16e", 0.6256, 0.6256, 0.6256], ["Al", "4c", 0.25, 0.25, 0.25]], "relaxed_in": "r²SCAN", "before_relaxation": {"source": "a calculated one from the Open Quantum Materials Database", "space_group": "F-43m", "cell": {"a": 6.202}, "sites": [["Pd", "4a", 0, 0, 0], ["Be", "16e", 0.6256, 0.6256, 0.6256], ["Al", "4c", 0.25, 0.25, 0.25]]}}, "values": {"formation_energy_eV_per_atom": -0.373, "energy_above_hull_meV_per_atom": 0, "cohesive_energy_eV_per_atom": 4.19, "band_gap_eV": 0.0, "states_at_fermi_level_per_eV_per_atom": 0.17, "unenhanced_sommerfeld_coefficient_mJ_per_K2_per_mol_of_atoms": 0.41, "density_g_per_cm3": 4.75, "volume_Å3_per_atom": 9.87, "magnetic_order": "none", "dimensions_of_bonding": 3, "is_polar": false, "nearest_neighbours_Å": {"Be–Be": 2.18, "Pd–Be": 2.56, "Be–Al": 2.57}, "neighbours": {"Pd": "12 Be at 2.56 Å and 4 Al at 2.68 Å", "Be": "6 Be (3 at 2.18 and 3 at 2.20 Å), 3 Pd at 2.56 Å and 3 Al at 2.57 Å [icosahedron]", "Al": "12 Be at 2.57 Å and 4 Pd at 2.68 Å"}, "lowest_mixture_of_other_formulas": [{"formula": "Be", "share_of_atoms": 0.389}, {"formula": "PdBe5", "space_group": "F-43m", "share_of_atoms": 0.333, "formation_energy_eV_per_atom": -0.317, "structure_is_from": "the Materials Project"}, {"formula": "Pd2Al3", "space_group": "P-3m1", "share_of_atoms": 0.278, "formation_energy_eV_per_atom": -0.804, "structure_is_from": "the Materials Project"}], "energy_above_that_mixture_meV_per_atom": -44}, "notes_on_the_results": {"notes": ["The relaxed crystal is itself among the listed phases, one built by analogy with a form of NiBe₄Al.", "No moments survive from a start with parallel spins."]}, "run_times": {"relaxation_and_ground_state": ["The learned potential PET-MAD, first guess at the structure, which DFT may not use (6 atoms): 10 s on 4 vCPUs (AMD EPYC).", "r²SCAN single point, 4 runs (6 atoms): from 2 s (8×8×8 k-mesh, light settings) to 5 s (6×6×6 k-mesh, spin-polarised) on 4 vCPUs, summing to 13 s.", "r²SCAN relaxation (6 atoms, 9×9×9 k-mesh, 5 steps): 3 s on 4 vCPUs (AMD EPYC).", "r²SCAN single point with band energies (6 atoms, 9×9×9 k-mesh, bands at 132 k-points): 4 s on 4 vCPUs (AMD EPYC).", "Together these used 2.0 vCPU-minutes."]}}